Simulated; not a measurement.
{"formula": "NaCu3MnS4", "space_group": "P-43m", "property": "band gap", "method": {"name": "HSE06, without phonons or spin–orbit coupling", "program": "dft", "known_error": "In our tests HSE06 and r²SCAN disagreed on which magnets are half-metals, as on Co₂MnSi and Co₂FeSi, and we have no test of one spin's gap against measurement."}, "notes": ["HSE06 exaggerates a metal's splitting of the spins, and can make a half-metal of one that really has no such gap, or no moments.", "The calculation keeps the crystal's symmetry, so it could miss a gap that needs orbitals or charges to order, or atoms to pair.", "The remaining notes are on the crystal's structure and ground state.", "r²SCAN can give a metal moments that are too large, or that the real one lacks, and can choose the wrong order."], "caution": "The crystal's structure or ground state is in some doubt; see the notes after the results.", "structure": {"cell": {"a": 5.572}, "sites": [["Na", "1a", 0, 0, 0], ["Cu", "3c", 0, 0.5, 0.5], ["Mn", "1b", 0.5, 0.5, 0.5], ["S", "4e", 0.2704, 0.2704, 0.2704]], "relaxed_in": "r²SCAN", "starting_structure": "a calculated one, made by putting other elements into a structure from the Materials Project or the Crystallography Open Database and relaxing it with the learned potential PET-OMat"}, "values": {"band_gap_eV": 0.0, "gap_of_one_spin_eV": 3.25}, "ground_state": {"method": "r²SCAN", "program": "dft", "energy_above_hull_meV_per_atom": 65, "band_gap_eV": 0.0, "magnetic_order": "ferromagnetic"}, "notes_on_the_results": {"notes": ["It is a half-metal in HSE06: the minority spin has a gap of 3.25 eV, with the Fermi level about 0.6 eV above the gap's lower edge.", "In r²SCAN it is a half-metal too.", "The remaining notes are on the crystal's structure and ground state.", "The Mn ions lie on a symmetry axis and, by a rough count from the net moment, may have their d level partly filled. Uniform strains that split it led to no clearly lower state, but no run started from a Jahn–Teller distortion that alternates from ion to ion. So r²SCAN could have missed a gap that needs such a distortion, or an order of the orbitals or charges."]}, "run_times": {"this_property": ["HSE06 single point with band energies, 2 runs (9 atoms, 5×5×5 k-mesh, bands at 6 k-points, spin-polarised): 2.1 to 2.5 min each on 16 vCPUs (AMD EPYC).", "PBEsol+U single point, 2 runs (9 atoms, 3×3×3 k-mesh, spin-polarised): 4 to 8 s each on 4 vCPUs (Intel Xeon).", "PBEsol+U search for the lowest filling of the orbitals (9 atoms, 3×3×3 k-mesh, spin-polarised, light settings): 6 s on 4 vCPUs (Intel Xeon Platinum 8488C).", "Together these used 75 vCPU-minutes."]}}